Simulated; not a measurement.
{"property": "binding energies and charge levels of a defect pair", "host": "rutile SnO₂", "formula": "SnO2", "space_group": "P4_2/mnm", "defect": "In on a site of Sn next to Zn on a site of Sn", "symbol": "In_Sn–Zn_Sn", "method": "The defects' values and the gaps are calculated by DFT, and not measured. The main ones are the hybrid HSE06's, with PBE0's and r²SCAN's beside them where those were obtained. The program is the DFT code, a plane-wave PAW code, at 420 eV, with one mean-value k-point in each supercell. In every functional the cell is held at r²SCAN's lattice, and the host's sites and the distances between them are r²SCAN's. At each charge r²SCAN relaxed many starts in the small cell (sites, bonds made or broken, spins and random moves), and the best of those in the main cell. HSE06 then relaxed the best few at the charges that might be stable, with further starts where a carrier might settle on one atom. PBE0, whose gap is wider, relaxed HSE06's lowest states again. Charged cells have Kumagai and Oba's correction (Phys. Rev. B 89, 195205), by our own code, with the static permittivity. Band edges are the perfect crystal's in the same functional, a hybrid's from a coarse mesh plus r²SCAN's change to a fine one, and they aren't shifted to the measured gap. As a check of the size, r²SCAN's lowest structures were relaxed again in the large cell. There is no spin–orbit coupling, dispersion term or vibrational energy. Each run's spin is collinear and fixed. Open shells with no net spin were tried only on dangling bonds in a covalent crystal, or where some moments had turned over by themselves. Holes on separate anions were mostly tried only with parallel spins, so their net spin is undecided.", "known_error": "Against 60 measured levels of pairs, most of them in Si and none a deep one in an oxide, this method's HSE06 missed by 0.09 eV on average and by at most 0.42, so close levels or spins may be in the wrong order, and 14 of the 60 came out metastable or at or beyond a band's edge. Against 18 measured binding energies HSE06 missed by 0.21 eV on average and by at most 0.74, nearly always binding too strongly. Other functionals' values weren't checked against measurements. Levels in wide-gap oxides and nitrides are probably less sure, since they move with the share of exact exchange. The large cell moved about 95% of r²SCAN's levels and bindings by 0.09 eV or less, though it tends to move a layered host's further. Searching 61 defects again, with three times the random moves, found a lower state in HSE06 for 5 of them, by 0.2 to 0.5 eV, and at 7 of 183 stable charges.", "definitions": "The two parts are nearest neighbours of their kinds of site, and an interstitial lies beside its partner or on an atom beside it. A binding energy is the separate parts' energy less the pair's, so it's positive where they attract. At a fixed charge the parts share it in the cheapest way that their counted states allow, which may leave a hole (h⁺) or an electron (e⁻) to the crystal. At a given Fermi level each has its own stable charge, and electrons come and go at that level. A neutral defect is the lowest of its neutral state and its charged ones with their carriers given to the crystal, at the band's edge or self-trapped. Each charge has the lowest sites, shape and spin that were found for it, so a level may join states on unlike sites. Levels are thermodynamic. Stable charges, structures and unlabelled values are HSE06's. A level at or just beyond an edge is of a localised state, and may lie inside the real gap, above all where HSE06's is too narrow. Another functional's values are for the same charges, from its own valence band, and may lie outside its own gap. They're left out where no such state was obtained in it, or its lowest isn't counted. A state isn't counted if a carrier has over 30% of its weight spread on the far half of the atoms, so shallow, hydrogen-like levels are missing, and such a donor or acceptor shows as charged across the gap. Nor is one in which the host breaks down at an extreme charge, by joining its anions with more holes than the parts bring or by further atoms leaving their sites, though most that have a milder charge's shape do count, as do most pairs with v_O at +2. Such states weren't searched in full. A state's energy is its cell's less the perfect cell's, with its electrons exchanged at the valence band's top and no reservoir for its atoms. Its nearest atoms are in Å from its middle. An atom's moment is the spin in its share of the cell, which can be a neighbour's dangling bond's. A small v is a vacancy.", "notes_with_values_in_HSE06_unless_they_name_another_method": ["Some of these results are doubtful; see the notes after them."], "band_gap_eV": {"HSE06": 2.84, "PBE0": 3.55, "r2SCAN": 1.77}, "binding_energies": {"at_fixed_charge": [{"reaction": "In_Sn(0) + Zn_Sn(0) → In_Sn–Zn_Sn(0)", "binding_eV": {"HSE06": 1.35, "PBE0": 1.34}}, {"reaction": "In_Sn(-1) + Zn_Sn(0) → In_Sn–Zn_Sn(-1)", "binding_eV": {"HSE06": 0.53, "PBE0": 0.52, "r2SCAN": 0.08, "r2SCAN_in_the_large_cell": 0.08}}, {"reaction": "In_Sn(-1) + Zn_Sn(-1) → In_Sn–Zn_Sn(-2)", "binding_eV": {"HSE06": -0.05, "PBE0": -0.05, "r2SCAN": -0.23, "r2SCAN_in_the_large_cell": -0.22}}, {"reaction": "In_Sn(-1) + Zn_Sn(-2) → In_Sn–Zn_Sn(-3)", "binding_eV": {"HSE06": -0.75, "PBE0": -0.75, "r2SCAN": -0.74, "r2SCAN_in_the_large_cell": -0.74}}], "by_fermi_level_in_HSE06": [{"fermi_level": "the valence band's top", "reaction": "In_Sn(+1) + Zn_Sn(+2) + 3 e⁻ → In_Sn–Zn_Sn(0)", "doubt": "Undecided, since in HSE06 it would move by -0.4 eV with the rearranged states that aren't counted.", "binding_eV": {"HSE06": 0.58}}, {"fermi_level": "mid-gap", "reaction": "In_Sn(-1) + Zn_Sn(-2) → In_Sn–Zn_Sn(-1) + 2 e⁻", "binding_eV": {"HSE06": -0.1}}, {"fermi_level": "the conduction band's bottom", "reaction": "In_Sn(-1) + Zn_Sn(-2) → In_Sn–Zn_Sn(-3)", "binding_eV": {"HSE06": -0.75}}], "between_neutral_defects_in_HSE06": {"binding_eV": {"HSE06": 1.35}, "with_their_carriers_in_the_crystal": []}, "further_apart_in_r2SCAN": {"charge": -3, "about": "Some pairings beyond nearest neighbours, on the nearest pair's kinds of site, each relaxed once at its spin, with no search. A negative energy means that it's bound more strongly.", "pairings": [{"sites_apart_Å": 4.76, "energy_above_the_nearest_pair_eV": {"r2SCAN": -0.29}}, {"sites_apart_Å": 4.76, "energy_above_the_nearest_pair_eV": {"r2SCAN": -0.24}}]}}, "stable_charges_in_HSE06": [0, -1, -2, -3], "charge_transition_levels": [{"transition": "(0/-1)", "above_valence_band_eV": {"HSE06": 1.35, "PBE0": 1.74, "r2SCAN": 0.38, "r2SCAN_in_the_large_cell": 0.4}, "below_conduction_band_in_HSE06_eV": 1.49}, {"transition": "(-1/-2)", "above_valence_band_eV": {"HSE06": 1.56, "PBE0": 1.94, "r2SCAN": 0.49, "r2SCAN_in_the_large_cell": 0.47}, "below_conduction_band_in_HSE06_eV": 1.28}, {"transition": "(-2/-3)", "above_valence_band_eV": {"HSE06": 1.93, "PBE0": 2.33, "r2SCAN": 1.19, "r2SCAN_in_the_large_cell": 1.19}, "below_conduction_band_in_HSE06_eV": 0.91}], "parts_alone": {"In_Sn": {"stable_charges_in_HSE06": [1, 0, -1], "charge_transition_levels": [{"transition": "(+1/0)", "above_valence_band_eV": {"HSE06": 0.27, "PBE0": 0.66}, "below_conduction_band_in_HSE06_eV": 2.57}, {"transition": "(0/-1)", "above_valence_band_eV": {"HSE06": 0.53, "PBE0": 0.92}, "below_conduction_band_in_HSE06_eV": 2.31}]}, "Zn_Sn": {"stable_charges_in_HSE06": [2, 1, 0, -1, -2], "charge_transition_levels": [{"transition": "(+2/+1)", "above_valence_band_eV": {"HSE06": 0.02, "PBE0": 0.4}, "below_conduction_band_in_HSE06_eV": 2.83}, {"transition": "(+1/0)", "above_valence_band_eV": {"HSE06": 0.49, "PBE0": 0.88, "r2SCAN": -0.19, "r2SCAN_in_the_large_cell": -0.17}, "below_conduction_band_in_HSE06_eV": 2.35}, {"transition": "(0/-1)", "above_valence_band_eV": {"HSE06": 0.98, "PBE0": 1.38, "r2SCAN": 0.19, "r2SCAN_in_the_large_cell": 0.17}, "below_conduction_band_in_HSE06_eV": 1.86}, {"transition": "(-1/-2)", "above_valence_band_eV": {"HSE06": 1.23, "PBE0": 1.62, "r2SCAN": 0.67, "r2SCAN_in_the_large_cell": 0.68}, "below_conduction_band_in_HSE06_eV": 1.61}]}}, "states": [{"method": "HSE06", "charge": 2, "stable_for_fermi_levels_eV": null, "net_spin_μB": 1, "structure": "One In lies 0.31 Å from a 6-fold site of Sn, with 6 O at 2.02 to 2.28 Å. One Zn lies 0.68 Å from a 6-fold site of Sn, with 5 O at 1.86 to 2.04 Å. Those two atoms are 4.07 Å apart. Of the host's other atoms, these have drawn together: O–O from 2.61 to 1.28 Å. Of the host's other atoms, these have drawn apart: Sn–O from 2.06 to 3.00 Å and Sn–O from 2.06 to 2.98 Å. Its largest moments, in μB, are -0.93 on O, 0.69 on O, 0.69 on O, 0.17 on O, 0.17 on O and 0.11 on Zn. With opposed moments it may be a broken-symmetry stand-in, in which case the true spin state and the gaps to other spins may differ.", "energy_eV": {"HSE06": 3143.816}, "of_which_Kumagai_Oba_correction_eV": 0.363}, {"method": "HSE06", "charge": 1, "stable_for_fermi_levels_eV": null, "net_spin_μB": 0, "structure": "One In lies on a 6-fold site of Sn, with 6 O at 2.04 to 2.18 Å. One Zn lies 0.63 Å from a 6-fold site of Sn, with 5 O at 1.88 to 2.08 Å. Those two atoms are 3.98 Å apart. Of the host's other atoms, these have drawn together: O–O from 2.61 to 1.34 Å. Of the host's other atoms, these have drawn apart: Sn–O from 2.06 to 2.92 Å and Sn–O from 2.06 to 2.92 Å. Its largest moments, in μB, are -0.92 on O, 0.48 on O and 0.48 on O. With opposed moments it may be a broken-symmetry stand-in, in which case the true spin state and the gaps to other spins may differ.", "energy_eV": {"HSE06": 3143.733}, "of_which_Kumagai_Oba_correction_eV": 0.02}, {"method": "HSE06", "charge": 0, "stable_for_fermi_levels_eV": [0.0, 1.35], "net_spin_μB": 1, "structure": "One In lies on a 6-fold site of Sn, with 6 O at 2.06 to 2.63 Å. One O lies between the sites, with 1 O at 1.31 Å and 1 Zn at 2.20 Å. One Zn lies 0.54 Å from a 6-fold site of Sn, with 5 O at 1.89 to 2.28 Å. A 3-fold site of O is empty, 2.21 Å from the In, 1.48 Å from the O and 2.43 Å from the Zn. Its largest moments, in μB, are 0.55 on O and 0.36 on O.", "energy_eV": {"HSE06": 3143.198}, "of_which_Kumagai_Oba_correction_eV": 0, "nearest_atoms": ["In -1.42 1.23 -1.12", "O 0.85 0.28 -0.17", "Zn 0.98 -1.74 0.70", "O 1.77 -0.03 -1.05", "O 2.59 -2.74 0.58", "O 0.00 -2.13 2.28", "O 0.12 -2.18 -1.04", "O -2.31 2.14 -2.74", "O -2.78 -0.36 -0.99", "O -2.20 2.03 0.66", "O 0.14 2.65 -1.01", "O -0.43 0.20 -2.70", "O 1.93 -0.30 2.19", "Sn -1.47 1.29 2.35", "O 2.57 2.18 0.59", "O 0.13 2.55 2.17", "O -2.73 -0.30 2.18"], "next_state_found": {"method": "HSE06", "higher_by_eV": {"HSE06": 0.29}, "net_spin_μB": 1, "structure": "One O lies between the sites, with 1 O at 1.46 Å, 1 Zn at 2.08 Å and 1 Sn at 2.23 Å. One In lies on a 6-fold site of Sn, with 5 O at 2.06 to 2.12 Å. One Zn lies 0.55 Å from a 6-fold site of Sn, with 6 O at 1.92 to 2.48 Å. A 3-fold site of O is empty, 1.13 Å from the O, 2.22 Å from the In and 2.36 Å from the Zn. Its largest moments, in μB, are 0.93 on O."}}, {"method": "HSE06", "charge": -1, "stable_for_fermi_levels_eV": [1.35, 1.56], "net_spin_μB": 0, "structure": "One O lies between the sites, with 1 O at 1.46 Å, 1 Zn at 2.06 Å and 1 Sn at 2.19 Å. One In lies on a 6-fold site of Sn, with 5 O at 2.07 to 2.11 Å. One Zn lies 0.37 Å from a 6-fold site of Sn, with 6 O at 1.94 to 2.42 Å. A 3-fold site of O is empty, 1.14 Å from the O, 2.21 Å from the In and 2.29 Å from the Zn.", "energy_eV": {"HSE06": 3144.551}, "of_which_Kumagai_Oba_correction_eV": 0.279, "nearest_atoms": ["O -0.20 -0.55 1.00", "In -1.21 1.31 -1.43", "Zn 1.60 -1.09 0.16", "O 0.03 -1.68 1.90", "O 2.73 -2.66 0.28", "O 2.19 -0.12 -1.42", "O -2.10 2.23 -3.06", "O 2.29 -0.22 1.92", "O -1.96 2.06 0.36", "O -2.60 -0.26 -1.31", "O -0.21 0.33 -3.00", "O 0.39 2.69 -1.31", "Sn -1.13 1.18 1.97", "O 0.34 -2.05 -1.38", "O -2.67 -0.20 1.92", "O -0.16 0.39 3.58", "O 0.37 2.62 1.86"], "next_state_found": {"method": "HSE06", "higher_by_eV": {"HSE06": 0.28}, "net_spin_μB": 2, "structure": "One In lies on a 6-fold site of Sn, with 6 O at 2.08 to 2.21 Å. One Zn lies 0.30 Å from a 6-fold site of Sn, with 6 O at 1.99 to 2.33 Å. Those two atoms are 4.08 Å apart. Its largest moments, in μB, are 0.94 on O and 0.92 on O."}}, {"method": "HSE06", "charge": -2, "stable_for_fermi_levels_eV": [1.56, 1.93], "net_spin_μB": 1, "structure": "One In lies on a 6-fold site of Sn, with 6 O at 2.11 to 2.24 Å. One Zn lies on a 6-fold site of Sn, with 6 O at 1.98 to 2.18 Å. Those two atoms are 3.94 Å apart. Its largest moments, in μB, are 0.93 on O.", "energy_eV": {"HSE06": 3146.111}, "of_which_Kumagai_Oba_correction_eV": 0.864, "nearest_atoms": ["In 1.27 -1.27 0.82", "Zn -1.27 1.27 -0.82", "O -2.65 2.69 -0.82", "O -2.07 0.21 0.81", "O -0.20 2.08 0.81", "O 2.19 -2.19 2.48", "O -0.21 2.09 -2.46", "O -2.09 0.22 -2.46", "O -0.28 -2.72 0.77", "O 2.72 0.28 0.77", "O 0.30 -0.31 2.46", "O 2.17 -2.17 -0.90", "O 0.27 -0.27 -0.93"], "next_state_found": {"method": "HSE06", "higher_by_eV": {"HSE06": 0.02}, "net_spin_μB": 1, "structure": "One In lies on a 6-fold site of Sn, with 6 O at 2.07 to 2.20 Å. One Zn lies on a 6-fold site of Sn, with 6 O at 2.02 to 2.21 Å. Those two atoms are 3.96 Å apart. Its largest moments, in μB, are 0.93 on O."}}, {"method": "HSE06", "charge": -3, "stable_for_fermi_levels_eV": [1.93, 2.84], "net_spin_μB": 0, "structure": "One In lies on a 6-fold site of Sn, with 6 O at 2.08 to 2.18 Å. One Zn lies on a 6-fold site of Sn, with 6 O at 2.02 to 2.13 Å. Those two atoms are 3.63 Å apart.", "energy_eV": {"HSE06": 3148.046}, "of_which_Kumagai_Oba_correction_eV": 1.796, "nearest_atoms": ["In 1.15 -1.16 0.79", "Zn -1.15 1.16 -0.79", "O 0.27 -0.27 -0.87", "O -2.64 2.67 -0.78", "O -2.12 0.25 0.87", "O -0.25 2.14 -2.45", "O -0.24 2.12 0.87", "O -2.15 0.26 -2.45", "O 0.26 -0.27 2.51", "O -0.31 -2.72 0.83", "O 2.73 0.30 0.82", "O 2.16 -2.16 -0.86", "O 2.13 -2.14 2.47"], "next_state_found": {"method": "HSE06", "higher_by_eV": {"HSE06": 0.27}, "net_spin_μB": 0, "structure": "One Zn lies on a 6-fold site of Sn, with 6 O at 2.05 to 2.14 Å. One In lies on a 6-fold site of Sn, with 6 O at 2.08 to 2.19 Å. Those two atoms are 3.12 Å apart."}}], "search": {"charges_tried": [-5, -4, -3, -2, -1, 0, 1, 2], "r2SCAN_relaxations_in_the_small_cell": 394, "r2SCAN_relaxations_in_the_main_cell": 49, "HSE06_relaxations": 56}, "host_crystal": {"lattice": "relaxed in r²SCAN", "primitive_cell_Å": ["0.0000 0.0000 3.2003", "4.7600 0.0000 0.0000", "0.0000 4.7600 0.0000"], "atoms_Å": ["Sn 0.0000 0.0000 0.0000", "Sn 2.3800 2.3800 1.6002", "O 1.4560 1.4560 0.0000", "O 3.3040 3.3040 0.0000", "O 0.9240 3.8361 1.6002", "O 3.8361 0.9240 1.6002"], "static_permittivity_in_r2SCAN_xx_yy_zz": [11.9, 11.9, 9.6], "supercells": {"small": {"atoms": 72, "nearest_image_Å": 9.6}, "main": {"atoms": 120, "nearest_image_Å": 12.4, "matrix": [[-2, 2, -1], [2, -1, -2], [-2, -2, 1]], "k_point": [0.188, -0.23, 0.25]}, "large": {"atoms": 288, "nearest_image_Å": 16.5}}}, "notes_on_the_results": {"notes_with_values_in_HSE06_unless_they_name_another_method": ["In_Sn–Zn_Sn(0) has more of the host's atoms off their sites than at -3, so its further carriers may be held by the rearranged host as much as by the defect.", "In_Sn–Zn_Sn(-1) has more of the host's atoms off their sites than at -3, so its further carriers may be held by the rearranged host as much as by the defect.", "In_Sn–Zn_Sn(+1) has a state in which atoms of the host have joined or left their sites to take the further holes, which isn't counted. It would lie under the less positive charges for a Fermi level below 0.83 eV.", "In_Sn–Zn_Sn(+2) has a state in which atoms of the host have joined or left their sites to take the further holes, which isn't counted. It would lie under the less positive charges for a Fermi level below 0.63 eV.", "Zn_Sn(+2) has a state in which atoms of the host have joined or left their sites to take the further holes, which isn't counted. It would lie under the less positive charges for a Fermi level below 1.04 eV. The state that is given lies 1.64 eV above it."]}, "run_times": ["search of many r²SCAN relaxations, four at a time, in the small cell, 11 runs (72 atoms): 360 to 2,323 s each on 16 vCPUs (AMD EPYC, Intel Xeon).", "r²SCAN relaxation, in the main cell, 52 runs: 36 to 413 s each on 8 vCPUs (AMD EPYC, Intel Xeon).", "HSE06 band edges, in the primitive cell (6 atoms): 9 s on 32 vCPUs (AMD EPYC).", "r²SCAN band edges, in the primitive cell, 2 runs (6 atoms): 8 s each on 32 vCPUs (AMD EPYC).", "HSE06 relaxation, in the main cell, 57 runs: 6 to 38 s each on one H100.", "HSE06 relaxation, in the main cell, which ended unfinished: 33 s on one H100.", "r²SCAN relaxation, in the large cell, 5 runs: 4 to 12 s each on one H100.", "PBE0 relaxation, in the main cell, 5 runs: 5 to 8 s each on one H100.", "PBE0 band edges, in the primitive cell (6 atoms): 8 s on 32 vCPUs (AMD EPYC)."]}